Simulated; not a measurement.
{"formula": "Ba3OS2", "space_group": "P-3m1", "property": "effective masses", "method": {"name": "r²SCAN+rVV10 without spin–orbit coupling or phonons, as the bare bands' conductivity masses, averaged over each edge's carriers at 300 K", "program": "The DFT code and BoltzTraP2 26.3.1", "known_error": "In our tests against HSE06 with spin–orbit coupling, r²SCAN's mean masses were 8% off for the electrons of 12 semiconductors and 13% off for the holes of nine, which were mostly too light."}, "notes": ["A carrier's mass is the harmonic mean over directions.", "The distance to the next band is the least at one k-point, among the states within 0.1 eV of the edge.", "Spin–orbit coupling splits a degenerate valence top, and can make the holes' density-of-states mass lighter.", "The remaining notes are on the crystal's structure and ground state.", "The gap in r²SCAN+rVV10 is typically 20 to 30% too narrow, by our tests."], "values": {"electron_mass_mₑ": 0.47, "electron_masses_by_direction_mₑ": {"in the ab plane": 0.46, "along c": 0.49}, "electron_density_of_states_mass_mₑ": 1.1, "effective_density_of_conduction_states_at_300_K_per_cm3": 3e+19, "conduction_bottom_at": "M", "distance_to_the_next_conduction_band_eV": 1.5, "hole_mass_mₑ": 1.1, "hole_masses_by_direction_mₑ": {"in the ab plane": 0.99, "along c": 1.4}, "hole_density_of_states_mass_mₑ": 2.3, "effective_density_of_valence_states_at_300_K_per_cm3": 9e+19, "valence_top_at": "Γ", "distance_to_the_next_valence_band_eV": 0.0}, "structure": {"cell": {"a": 4.292, "c": 10.61}, "sites": [["Ba", "1a", 0, 0, 0], ["Ba", "2d", "1/3", "2/3", 0.3632], ["O", "1b", 0, 0, 0.5], ["S", "2d", "1/3", "2/3", 0.8182]], "relaxed_in": "r²SCAN+rVV10", "starting_structure": "a calculated one from the Open Quantum Materials Database"}, "ground_state": {"method": "r²SCAN+rVV10", "program": "dft", "energy_above_hull_meV_per_atom": 77, "magnetic_order": "none"}, "notes_on_the_results": {"notes": ["Two bands meet at the valence top, to within 5 meV."]}, "run_times": {"this_property": ["r²SCAN+rVV10 single point with band energies, 3 runs (6 atoms, 81 k-points): from 6 s (bands at 14 k-points) to 10 s (bands at 50 k-points) on 4 vCPUs (AMD EPYC), summing to 22 s.", "r²SCAN+rVV10 single point with band energies, 4 runs (6 atoms, 81 k-points): from 6 s (bands at 264 k-points) to 9 s (bands at 320 k-points) on 16 vCPUs (AMD EPYC), summing to 29 s.", "BoltzTraP2, band interpolation and Boltzmann transport (6 atoms, 5 bands, 548 irreducible k-points): 36 s on 4 vCPUs (AMD EPYC).", "Together these used 12 vCPU-minutes."]}}